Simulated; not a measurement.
{"formula": "Ge2Se3S", "space_group": "Cm", "property": "orbital make-up of the electronic states", "method": {"name": "r²SCAN+rVV10, with Löwdin's projections of the states", "program": "our DFT code", "known_error": "In our tests on 61 crystals, our DFT code and VASP agreed within 0.05 eV on a centre and 1 point on a share nine times in ten, but another choice of orbitals often changes a share by 10 to 60% of itself, and typically moves a centre by 0.1 eV, or by 0.3 for an early metal's d and 0.7 for a metal's p."}, "notes": ["Our DFT code projects the states on free atoms' orbitals, made orthogonal by Löwdin's method, and our own script averages over energy, so counts and shares are approximate.", "A shell's centre is the mean energy of the middle 80% of its filled states, over all its element's atoms, and its marks are the means around their 10% and 90% points. Its count includes its share of the bonds, so a formally empty shell has one too.", "Energies are from the valence-band top, and states are counted down to −17 eV. A shell may have gaps between its marks, so its centre is a mean and needn't be a level. Weight in a distant band can pull a mark far out, and the centre too.", "The shares of the highest filled and the lowest empty state are means over any states that are degenerate with them. Those within 0.3 eV can differ, since a flatter band nearby can outweigh that state.", "The rest of the states lies in shells that aren't named, such as most elements' outer s, or in no orbital, as between the atoms.", "These states are calculated without spin–orbit coupling, which would split Se 4p.", "The remaining notes are on the crystal's structure and ground state.", "The gap in r²SCAN+rVV10 is typically 20 to 30% too narrow, by our tests."], "values": {"filled_shells": {"Ge 4s": {"electrons_per_atom": 1.3, "centre_eV": -9.32, "lower_mark_eV": -14.6, "upper_mark_eV": -6.2}, "Ge 4p": {"electrons_per_atom": 2.2, "centre_eV": null, "lower_mark_eV": null, "upper_mark_eV": -2.0}, "Se 4p": {"electrons_per_atom": 4.4, "centre_eV": -2.05, "lower_mark_eV": -5.6, "upper_mark_eV": -0.4}, "S 3p": {"electrons_per_atom": 4.5, "centre_eV": -2.45, "lower_mark_eV": -6.0, "upper_mark_eV": -0.7}}, "shares_within_0.3_eV_of_the_valence_band_top_percent": {"Se 4p": 85, "S 3p": 13, "Ge 4p": 1, "the rest": 1}, "shares_within_0.3_eV_of_the_conduction_band_bottom_percent": {"Se 4p": 49, "Ge 4s": 33, "S 3p": 13, "Ge 4p": 2, "the rest": 4}, "shares_of_the_highest_filled_state_percent": {"Se 4p": 86, "S 3p": 13, "the rest": 1}, "shares_of_the_lowest_empty_state_percent": {"Se 4p": 50, "Ge 4s": 33, "S 3p": 13, "the rest": 4}}, "structure": {"cell": {"a": 10.996, "b": 6.062, "c": 6.195, "beta": 124.56}, "sites": [["Ge", "4b", 0, 0.2476, 0], ["Se", "2a", 0.1345, 0, 0.355], ["Se", "2a", 0.3658, 0, 0.081], ["Se", "2a", 0.6286, 0, 0.9065], ["S", "2a", 0.8752, 0, 0.6771]], "relaxed_in": "r²SCAN+rVV10", "starting_structure": "a calculated one from the Open Quantum Materials Database"}, "ground_state": {"method": "r²SCAN+rVV10", "program": "our DFT code", "energy_above_hull_meV_per_atom": 43, "magnetic_order": "none"}, "notes_on_the_results": {"notes": ["Part of Ge 4p lies far down, among the s bands, which pull its lower mark down to −13.0 eV, and can pull its centre too, which comes out at −5.62 eV, so neither is given as a value."]}, "run_times": {"this_property": ["Our DFT code, r²SCAN+rVV10 single point with density of states (6 atoms, 180 k-points, 1,584-point k-mesh for the density of states): 23 s on 16 vCPUs (AMD EPYC)."]}}